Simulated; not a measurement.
{"formula": "RbHgPdCl5", "space_group": "C2/c", "property": "relaxed structure and formation energy", "method": {"name": "r²SCAN+rVV10", "program": "dft"}, "notes": ["The values with spin–orbit coupling rest on a further run, with no atom moved. All the others leave it out.", "The hull is built from a list of measured and predicted phases of these elements, in the same method. Most of those were relaxed by a learned potential and then loosely by DFT, which in a few left the potential's cell as it was.", "In our tests the cohesive energies of 22 transition metals missed by 0.4 eV per atom on average, and a compound carries its elements' errors in proportion.", "A label such as Cl1 counts that element's sites, in the structure's order.", "Our list of phases has no other structure of this formula, so none was compared."], "caution": "Some of these results are doubtful; see the notes after them.", "structure": {"cell": {"a": 9.367, "b": 11.573, "c": 8.537, "beta": 104.09}, "sites": [["Rb", "4e", 0, 0.3613, 0.25], ["Hg", "4e", 0, 0.6883, 0.25], ["Pd", "4a", 0, 0, 0], ["Cl", "4e", 0, 0.0787, 0.25], ["Cl", "8f", 0.1352, 0.1624, 0.6048], ["Cl", "8f", 0.1744, 0.4066, 0.9678]], "relaxed_in": "r²SCAN+rVV10", "before_relaxation": {"source": "a calculated one from the Alexandria database", "space_group": "C2/c", "cell": {"a": 10.183, "b": 12.11, "c": 8.5, "beta": 100.71}, "sites": [["Rb", "4e", 0, 0.3736, 0.25], ["Hg", "4e", 0, 0.7087, 0.25], ["Pd", "4a", 0, 0, 0], ["Cl", "4e", 0, 0.0808, 0.25], ["Cl", "8f", 0.1351, 0.1476, 0.6062], ["Cl", "8f", 0.1552, 0.3986, 0.9489]]}}, "values": {"formation_energy_eV_per_atom": -1.118, "energy_above_hull_meV_per_atom": 85, "cohesive_energy_eV_per_atom": 2.69, "band_gap_eV": 0.96, "gap_is_direct": true, "least_direct_gap_eV": 0.96, "density_g_per_cm3": 4.22, "volume_Å3_per_atom": 28.05, "magnetic_order": "none", "formation_energy_with_spin_orbit_eV_per_atom": -1.118, "band_gap_with_spin_orbit_eV": 0.91, "least_direct_gap_with_spin_orbit_eV": 0.91, "dimensions_of_bonding": 3, "is_polar": false, "nearest_neighbours_Å": {"Pd–Cl": 2.32, "Hg–Cl": 2.42, "Rb–Cl": 3.27}, "neighbours": {"Rb": "9 Cl at 3.27 to 3.77 Å and 1 Hg at 3.79 Å", "Hg": "4 Cl (2 at 2.42 and 2 at 2.62 Å) [HgCl₄ tetrahedron, angles 98 to 126°]", "Pd": "6 Cl (4 at 2.32 and 2 at 3.18 Å) [PdCl₄ square, angles 85 to 95°]", "Cl1": "2 Pd at 2.32 Å (134° apart) and 1 Rb at 3.27 Å", "Cl2": "1 Pd at 2.32 Å, 1 Hg at 2.62 Å (Pd–Cl–Hg 116°) and 2 Rb at 3.35 and 3.77 Å", "Cl3": "1 Hg at 2.42 Å, 1 Pd at 3.18 Å and 2 Rb at 3.27 and 3.44 Å"}, "lowest_mixture_of_other_formulas": [{"formula": "Rb2Hg2PdCl8", "space_group": "C2/m", "share_of_atoms": 0.812, "formation_energy_eV_per_atom": -1.317, "structure_is_from": "the Materials Project"}, {"formula": "PdCl2", "space_group": "P2_1/c", "share_of_atoms": 0.188, "formation_energy_eV_per_atom": -0.712, "structure_is_from": "the Materials Project"}], "energy_above_that_mixture_meV_per_atom": 85}, "notes_on_the_results": {"notes": ["DFT reaches this structure both by itself and after a learned potential has taken the relaxation's first steps. No distortion of lower symmetry was looked for, except any that an order of spins or orbitals brings, so the crystal may be unstable against one.", "Through its 4 Cl, Hg shares corners with 4 Pd. Through its 6 Cl, Pd shares corners with 4 Hg and 2 Pd (Pd–Cl–Pd 134°). That count leaves out Rb.", "The formation energy is relative to bcc Rb, solid Hg, fcc Pd (ferromagnetic in r²SCAN+rVV10, unlike the real metal; the moments lower that metal by about 10 meV per Pd atom) and Cl₂ molecules.", "No moments survive from a start with parallel spins.", "The band gap is direct, at the zone-boundary point k = (0, 1, 0). Here k is in the reciprocal axes of the conventional cell.", "In our tests on compounds of Rh, Ir, Pd, Pt or Au with oxygen or a halogen, so narrow a gap in r²SCAN+rVV10 was typically 45 to 65% narrower than HSE06's, which may itself be too wide."], "on_the_method": {"known_error": "On compounds with a large volume per atom in our tests, it missed measured formation enthalpies by 0.06 eV per atom and volumes by 1.7% on average. Its competing phases and elements may have used any of our builds. Put on one zero, their energies agreed within 0.13 meV per atom in nine of ten, but about one magnetic run in fifty ended in another state."}}, "run_times": {"relaxation_and_ground_state": ["The learned potential PET-MAD, first guess at the structure, which DFT may not use (16 atoms): 19 s on 4 vCPUs (AMD EPYC).", "r²SCAN+rVV10 single point, 4 runs (16 atoms): from 9 s (24 k-points, spin-polarised) to 13 s (96 k-points) on 16 vCPUs (Intel Xeon), summing to 45 s.", "r²SCAN+rVV10 single point (16 atoms, 32 k-points): 23 s on 4 vCPUs (Intel Xeon).", "r²SCAN+rVV10 relaxation, 4 runs (16 atoms): from 6 s (24 k-points, 2 steps) to 36 s (24 k-points, 8 steps) on 16 vCPUs (Intel Xeon), summing to 59 s.", "r²SCAN+rVV10 single point with band energies, 3 runs (16 atoms, 63 k-points): from 10 s (bands at 16 k-points) to 22 s (bands at 117 k-points) on 16 vCPUs (Intel Xeon), summing to 52 s.", "r²SCAN+rVV10+SOC single point with band energies (16 atoms, 32 k-points, bands at 10 k-points): 36 s on 16 vCPUs (Intel Xeon).", "Together these used 54 vCPU-minutes."]}}